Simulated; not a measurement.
{"material": "amorphous Al₀.₇Si₀.₃O₁.₆₅ on 4H-SiC", "family": "amorphous insulators on GaN and silicon carbide", "design": {"channel": "4H-SiC", "host": "Al", "guest": "Si", "share": 0.3, "nitrogen": 0}, "what": "one cell of amorphous Al₀.₇Si₀.₃O₁.₆₅", "formula": "Al32O76Si14", "method": "Quenched from the melt with the learned potential PET-MAD, which also gave the vibrations, and relaxed with its cell in r²SCAN (our DFT code). The gap with vibrations is from one snapshot, so its difference from the gap at rest is noisy. A gap is at Γ. It passes over one filled level for every 20 anions, and up to as many empty ones that are spread over fewer than ten atoms. Our DFT code is version 0.2.0, and VASP is version 6.6.1, in our patched build r10. PET-MAD gives forces in two ways, as the gradient of its energy and by a quicker direct prediction, which needn't agree with it. This cell was quenched with the gradient, and the glasses in the method's own check against measurements with the direct forces. The optical permittivity is from r²SCAN in VASP.", "check_against_measurements": {"summary": "Barriers for holes were compared with 18 photoemission values from three groups, mostly of simple oxides on GaN. A change of insulator within one group's values was 0.63 eV off, against 1.03 eV for predicting no change, but among the metal oxides alone it was hardly better than predicting no change. Barriers for electrons failed the same check (1.6 eV off, no better than no change), and oxynitrides, the interface's own dipole and the other properties are unchecked.", "properties": {"barrier for holes": {"bar": "missed, with an error in a change of 0.63 eV, where 0.5 was allowed and predicting no change gives 1.03", "least_change_taken_as_resolved": "0.65 eV"}}, "failed": {"barrier for electrons": "an error in a change of 1.63 eV, against a bar of 0.50 and 1.60 for predicting no change"}}, "known_limit": "Against 12 measured cases on GaN and SiC, ten of this method's conduction edges were within about 0.8 eV, as often high as low. MgO's was about 3 eV too low, and that of an oxide of Al and Ti 1.5 eV too high. So a change in the barrier for electrons between insulators was no better than predicting none.", "caveats": ["By our own rule, a cell is partly crystallised if its cations' strongest Bragg peak is over half a perfect crystal's. Glassy ones have 0.15 to 0.4 of it, and some lie between.", "The hybrid's gaps of these glasses can miss those of real films by about 2 eV either way. Silica's is 9.9 eV against a measured 8.9 (Afanas'ev and Stesmans, 2000), and MgO's barriers on GaN are 2.3 eV for holes and 0.1 for electrons, against a measured 1.2 and 2.8 (Supardan and colleagues, 2019)."], "quench_ps": 13.8, "partly_crystallised": false, "density_g_cm3": 2.53, "optical_permittivity_zz": 2.377, "gap_ev": {"r2scan": 4.867, "hse06": 5.927, "dielectric_dependent_pbe0": 8.395, "dielectric_dependent_pbe0_with_vibrations": 8.045}, "cations": {"Al": {"anions_around": 4.5, "median_bond_angstrom": 1.804}, "Si": {"anions_around": 4.0, "median_bond_angstrom": 1.622}}, "largest_force_left_ev_angstrom": 0.014, "structure_from_learned_potential": {"lattice_angstrom": [[11.848, 0.0, 0.0], [0.0, 11.848, 0.0], [0.0, 0.0, 11.848]], "sites_fractional": [["Al", 0.7048, 0.5455, 0.5377], ["O", 0.095, 0.0857, 0.3579], ["O", 0.4869, 0.5093, 0.8442], ["O", 0.1717, 0.7428, 0.2712], ["Si", 0.5373, 0.0784, 0.7838], ["Al", 0.5485, 0.7599, 0.5587], ["O", 0.0706, 0.8852, 0.7217], ["Si", 0.7611, 0.9543, 0.3884], ["Al", 0.161, 0.0581, 0.8598], ["Al", 0.6544, 0.7091, 0.3762], ["Si", 0.5436, 0.7222, 0.1444], ["O", 0.0677, 0.8766, 0.4406], ["O", 0.0387, 0.3117, 0.8103], ["O", 0.6061, 0.2227, 0.4749], ["O", 0.6464, 0.5044, 0.6688], ["Al", 0.7331, 0.2451, 0.8114], ["Al", 0.9484, 0.646, 0.8935], ["O", 0.2771, 0.3832, 0.7884], ["Al", 0.8903, 0.5733, 0.3217], ["Si", 0.334, 0.4126, 0.6618], ["O", 0.9176, 0.5167, 0.8395], ["Si", 0.3589, 0.0526, 0.1654], ["O", 0.2959, 0.1402, 0.2423], ["O", 0.9735, 0.6514, 0.4431], ["O", 0.1991, 0.7507, 0.0621], ["O", 0.8371, 0.2252, 0.495], ["O", 0.6128, 0.7325, 0.8699], ["O", 0.9504, 0.4365, 0.3667], ["O", 0.141, 0.133, 0.7355], ["O", 0.2831, 0.9393, 0.1365], ["O", 0.4989, 0.9528, 0.8057], ["O", 0.746, 0.4024, 0.4698], ["O", 0.6592, 0.0925, 0.0901], ["Al", 0.8612, 0.7329, 0.5], ["O", 0.7628, 0.9344, 0.9436], ["O", 0.47, 0.0414, 0.4612], ["O", 0.1571, 0.3098, 0.3458], ["O", 0.7718, 0.6124, 0.4054], ["O", 0.7022, 0.9876, 0.2662], ["Al", 0.2528, 0.7011, 0.9162], ["Si", 0.565, 0.4359, 0.7479], ["O", 0.8653, 0.8464, 0.6158], ["O", 0.9824, 0.6349, 0.0402], ["Si", 0.1029, 0.7556, 0.7385], ["Al", 0.1799, 0.2643, 0.7916], ["Al", 0.0373, 0.5689, 0.5468], ["O", 0.1141, 0.5295, 0.2121], ["Al", 0.9571, 0.9532, 0.6624], ["Al", 0.3558, 0.4462, 0.9089], ["Si", 0.869, 0.6387, 0.1238], ["O", 0.6345, 0.6949, 0.2384], ["O", 0.0783, 0.179, 0.1435], ["O", 0.7654, 0.8193, 0.4123], ["O", 0.9426, 0.4645, 0.6056], ["Al", 0.2937, 0.8052, 0.2128], ["O", 0.9853, 0.044, 0.5455], ["O", 0.8728, 0.0947, 0.1081], ["Al", 0.906, 0.3693, 0.4932], ["Al", 0.446, 0.9281, 0.3731], ["O", 0.8387, 0.7427, 0.8381], ["O", 0.4245, 0.7517, 0.2022], ["O", 0.7418, 0.2298, 0.2979], ["O", 0.4646, 0.3803, 0.6703], ["Al", 0.5094, 0.8103, 0.7852], ["Al", 0.7487, 0.0744, 0.9669], ["O", 0.051, 0.9565, 0.0994], ["Al", 0.1889, 0.8014, 0.4083], ["Al", 0.1708, 0.8978, 0.0429], ["O", 0.2654, 0.3233, 0.5876], ["O", 0.5283, 0.618, 0.0602], ["O", 0.5885, 0.6346, 0.493], ["O", 0.6583, 0.115, 0.8417], ["Si", 0.3088, 0.6836, 0.63], ["O", 0.9441, 0.6962, 0.2297], ["Si", 0.3751, 0.1976, 0.9492], ["O", 0.3189, 0.5467, 0.6379], ["Al", 0.7325, 0.7932, 0.9467], ["Al", 0.6005, 0.9684, 0.151], ["O", 0.2823, 0.562, 0.9444], ["Si", 0.7236, 0.2701, 0.4268], ["O", 0.1353, 0.4804, 0.4731], ["O", 0.0274, 0.2771, 0.5483], ["O", 0.7936, 0.6505, 0.6069], ["Al", 0.0965, 0.4474, 0.3248], ["O", 0.8883, 0.9964, 0.362], ["Al", 0.7612, 0.1212, 0.202], ["Al", 0.9309, 0.1739, 0.6032], ["O", 0.0507, 0.6653, 0.6547], ["Al", 0.1543, 0.331, 0.4959], ["O", 0.0298, 0.1001, 0.9377], ["Al", 0.9365, 0.4108, 0.7477], ["O", 0.4016, 0.7418, 0.8815], ["O", 0.472, 0.9954, 0.2293], ["O", 0.4037, 0.1065, 0.048], ["O", 0.3092, 0.8774, 0.3549], ["Al", 0.505, 0.6405, 0.9221], ["O", 0.7787, 0.7061, 0.053], ["O", 0.9132, 0.0834, 0.7286], ["Al", 0.7723, 0.7591, 0.7046], ["O", 0.5429, 0.8267, 0.4245], ["O", 0.3925, 0.3266, 0.9832], ["O", 0.4439, 0.1637, 0.8359], ["O", 0.6947, 0.0218, 0.4871], ["Si", 0.0156, 0.999, 0.4181], ["O", 0.4311, 0.7475, 0.6491], ["O", 0.2407, 0.7323, 0.7407], ["O", 0.0856, 0.7121, 0.8679], ["Al", 0.157, 0.1803, 0.2672], ["O", 0.589, 0.8411, 0.0817], ["O", 0.5617, 0.1057, 0.6524], ["Al", 0.9523, 0.184, 0.8374], ["O", 0.8494, 0.2844, 0.7195], ["O", 0.6309, 0.8087, 0.6724], ["O", 0.2096, 0.9328, 0.909], ["Si", 0.0075, 0.0837, 0.0792], ["O", 0.8269, 0.1989, 0.9189], ["Si", 0.5786, 0.0946, 0.5183], ["Al", 0.0882, 0.6653, 0.1658], ["O", 0.2412, 0.1842, 0.9118], ["O", 0.6313, 0.3441, 0.8195], ["O", 0.8313, 0.5279, 0.1894], ["O", 0.2452, 0.7204, 0.5181]]}, "structure_after_r2scan": {"lattice_angstrom": [[11.822, 0.022, 0.227], [0.022, 11.609, -0.243], [0.227, -0.243, 11.833]], "sites_fractional": [["Al", 0.7006, 0.5507, 0.5441], ["O", 0.1049, 0.0808, 0.3522], ["O", 0.4781, 0.4968, 0.8447], ["O", 0.1764, 0.7395, 0.2723], ["Si", 0.5418, 0.0725, 0.7877], ["Al", 0.5434, 0.7684, 0.5584], ["O", 0.0704, 0.9085, 0.7344], ["Si", 0.7693, 0.9537, 0.3759], ["Al", 0.1415, 0.0352, 0.8436], ["Al", 0.6537, 0.7034, 0.3745], ["Si", 0.5438, 0.6976, 0.1461], ["O", 0.0777, 0.8768, 0.4473], ["O", 0.0351, 0.3282, 0.8275], ["O", 0.6112, 0.2289, 0.5026], ["O", 0.6345, 0.5174, 0.6747], ["Al", 0.7406, 0.2407, 0.8045], ["Al", 0.927, 0.665, 0.9091], ["O", 0.2738, 0.3747, 0.7814], ["Al", 0.8935, 0.5687, 0.321], ["Si", 0.3344, 0.4074, 0.6561], ["O", 0.8977, 0.5369, 0.8405], ["Si", 0.371, 0.0483, 0.1568], ["O", 0.3092, 0.1403, 0.2392], ["O", 0.974, 0.6524, 0.442], ["O", 0.1991, 0.7503, 0.0626], ["O", 0.8424, 0.2276, 0.4985], ["O", 0.6115, 0.7264, 0.8693], ["O", 0.9535, 0.4333, 0.3677], ["O", 0.1042, 0.14, 0.743], ["O", 0.2853, 0.9376, 0.134], ["O", 0.5, 0.9508, 0.8274], ["O", 0.7508, 0.4086, 0.4859], ["O", 0.6537, 0.1161, 0.0995], ["Al", 0.8561, 0.7337, 0.496], ["O", 0.7285, 0.9424, 0.9942], ["O", 0.4774, 0.0507, 0.4485], ["O", 0.1631, 0.3091, 0.3418], ["O", 0.7728, 0.6112, 0.406], ["O", 0.7147, 0.9868, 0.2545], ["Al", 0.253, 0.7049, 0.9148], ["Si", 0.5607, 0.4295, 0.742], ["O", 0.864, 0.8515, 0.6115], ["O", 0.0002, 0.618, 0.0404], ["Si", 0.0945, 0.7697, 0.7494], ["Al", 0.17, 0.2644, 0.8021], ["Al", 0.0382, 0.5796, 0.5486], ["O", 0.1203, 0.5239, 0.2113], ["Al", 0.9541, 0.9593, 0.6587], ["Al", 0.3432, 0.4415, 0.9065], ["Si", 0.884, 0.6256, 0.1213], ["O", 0.626, 0.6632, 0.2412], ["O", 0.0877, 0.1766, 0.1402], ["O", 0.7656, 0.8175, 0.4029], ["O", 0.9499, 0.4736, 0.6129], ["Al", 0.2951, 0.8039, 0.208], ["O", 0.99, 0.0493, 0.5454], ["O", 0.8712, 0.1091, 0.1105], ["Al", 0.9123, 0.374, 0.4995], ["Al", 0.4545, 0.9312, 0.3608], ["O", 0.8267, 0.7744, 0.8399], ["O", 0.4219, 0.7384, 0.1932], ["O", 0.7366, 0.2383, 0.3113], ["O", 0.4649, 0.3736, 0.6609], ["Al", 0.5089, 0.8071, 0.7896], ["Al", 0.7449, 0.0913, 0.9754], ["O", 0.044, 0.9547, 0.1003], ["Al", 0.1992, 0.7996, 0.41], ["Al", 0.17, 0.8996, 0.0451], ["O", 0.2734, 0.3208, 0.5716], ["O", 0.5317, 0.5962, 0.0519], ["O", 0.5866, 0.6371, 0.4954], ["O", 0.6643, 0.1094, 0.8418], ["Si", 0.3061, 0.6852, 0.6356], ["O", 0.9466, 0.693, 0.2291], ["Si", 0.3657, 0.1898, 0.9414], ["O", 0.3178, 0.5462, 0.6433], ["Al", 0.7188, 0.7908, 0.9601], ["Al", 0.6268, 0.9606, 0.1259], ["O", 0.2661, 0.5609, 0.9359], ["Si", 0.726, 0.2742, 0.4432], ["O", 0.1379, 0.4858, 0.4726], ["O", 0.0323, 0.2814, 0.5481], ["O", 0.7916, 0.6551, 0.6085], ["Al", 0.1015, 0.4468, 0.3251], ["O", 0.9, 0.9893, 0.3594], ["Al", 0.7547, 0.1349, 0.2055], ["Al", 0.9329, 0.1812, 0.6073], ["O", 0.0486, 0.6874, 0.6522], ["Al", 0.1589, 0.3333, 0.4912], ["O", 0.0212, 0.0923, 0.9375], ["Al", 0.9373, 0.4238, 0.7561], ["O", 0.4019, 0.7357, 0.8841], ["O", 0.4842, 0.9856, 0.2105], ["O", 0.4022, 0.0995, 0.0347], ["O", 0.317, 0.878, 0.3508], ["Al", 0.5045, 0.6316, 0.919], ["O", 0.8095, 0.6934, 0.0303], ["O", 0.8948, 0.0857, 0.7282], ["Al", 0.7674, 0.7699, 0.7059], ["O", 0.5429, 0.8272, 0.4212], ["O", 0.3657, 0.3223, 0.9838], ["O", 0.4494, 0.169, 0.8308], ["O", 0.7004, 0.0258, 0.4763], ["Si", 0.024, 0.9976, 0.4171], ["O", 0.4264, 0.7532, 0.6546], ["O", 0.232, 0.7347, 0.7506], ["O", 0.061, 0.7333, 0.8747], ["Al", 0.1668, 0.1764, 0.2619], ["O", 0.606, 0.8112, 0.0871], ["O", 0.5624, 0.0774, 0.6524], ["Al", 0.9586, 0.1855, 0.8361], ["O", 0.8589, 0.2914, 0.718], ["O", 0.6257, 0.815, 0.6735], ["O", 0.2081, 0.9244, 0.9077], ["Si", 0.0056, 0.0855, 0.08], ["O", 0.8271, 0.2074, 0.9181], ["Si", 0.5821, 0.0932, 0.5188], ["Al", 0.0961, 0.6595, 0.1628], ["O", 0.2377, 0.1649, 0.8937], ["O", 0.6326, 0.3347, 0.8001], ["O", 0.8359, 0.5195, 0.1878], ["O", 0.2509, 0.7228, 0.5225]]}, "run_times": ["r²SCAN and HSE06 on the channel's crystal in our DFT code (8 atoms): 8 s on 16 vCPUs (Intel Xeon).", "melt and quench of the insulator on the channel with PET-MAD, 10 runs (294 atoms): 681 to 2,397 s each on 16 vCPUs (AMD EPYC, Intel Xeon).", "r²SCAN relaxation of the stack in our DFT code, 10 runs (390 atoms): 151 to 297 s each on 16 vCPUs (AMD EPYC, Intel Xeon).", "melt, quench and vibrations of the glass with PET-MAD, on its energy's gradient, 6 runs (122 atoms): 3,114 to 6,176 s each on 4 vCPUs (AMD EPYC, Intel Xeon).", "r²SCAN relaxation of the glass in our DFT code, 6 runs (122 atoms): 150 to 490 s each on 16 vCPUs (AMD EPYC, Intel Xeon).", "levels of the glass in our DFT code, once with HSE06 and twice with dielectric-dependent PBE0, 6 runs (122 atoms): 171 to 415 s each on 16 vCPUs (AMD EPYC, Intel Xeon)."]}